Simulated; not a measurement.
{"material": "K₀.₅Na₀.₅NbO₃/PbTiO₃ on SrTiO₃(001)", "family": "junctions of perovskite oxides", "design": {"substrate": "SrTiO3", "face": "001", "first": "K0.5Na0.5NbO3", "second": "PbTiO3"}, "junction": "K₀.₅Na₀.₅NbO₃/PbTiO₃ on SrTiO₃(001)", "structure": "perovskite", "substrate": "SrTiO₃", "face": "(001)", "method": {"program": "dft", "version": "0.2.0 for most permittivities and relaxations of superlattices", "settings": "PAW at 520 eV. Each layer is relaxed in r²SCAN as a strained bulk crystal. Its band edges are those of a dielectric-dependent hybrid, which is PBE0 with its share of exact exchange set once to the inverse of the layer's electronic permittivity in r²SCAN. r²SCAN adds the shifts from a finer k-mesh and from spin–orbit coupling. The potentials at the atoms of an r²SCAN superlattice line up the two layers, whose middles are held while the interfaces relax, and the barriers are the mean of its two interfaces'."}, "check_against_measurements": {"summary": "The barrier for holes was compared with five measured junctions (Schafranek et al., 2011; Treske et al., 2015; Baniecki et al., 2017; Kim et al., 2019; Hoffmann et al., 2026), which are too few for a verdict. Two of the five are photoemission values that their authors think 0.3 and 0.4 eV too small, and two more junctions were left out since laboratories disagree. Its mean error was 0.58 eV in a value, more than the measured values' mean size of 0.34 eV, and 0.43 eV in a change between two junctions, which beats predicting no change (0.73 eV) only through one of the five. Two barriers calculated as 1.1 eV were measured as 0.16 and 0.30 eV, and one calculated as −0.54 eV as 0.15 eV. HSE06, which hadn't been chosen beforehand, did better on the same five, with 0.37 eV in a value and 0.16 eV in a change. The barrier for electrons did worse than predicting no change, with a mean error of 1.2 eV on six junctions, whose values were derived from valence offsets and gaps, or from tunnelling fits that their authors call underestimates (Kim et al., 2017 and 2019; Cho et al., 2021). Alloys and the gaps are unchecked.", "properties": {"barrier for holes": {"bar": "missed, with too few cases, an error in a change of 0.43 eV, against a bar of 0.35 and 0.73 for predicting no change, and an error in a value of 0.58 eV, against a bar of 0.17", "least_change_taken_as_resolved": "0.75 eV"}}, "failed": {"barrier for electrons": "an error in a change of 0.83 eV, against a bar of 0.13 and 0.27 for predicting no change"}}, "warnings": "An alloy is one small ordered cell, the interfaces are undoped, and the atoms don't vibrate. Whether a layer could be grown, or would relax its strain, separate or take another structure, is untested. Each bulk layer keeps a centre of inversion, so a ferroelectric is calculated unpolarised. The superlattice's free planes can polarise. In five junctions with a titanate, barring their moves in the plane changed the r²SCAN line-up by up to 0.05 eV. Relaxed in the DFT code's r²SCAN, eleven alloys' lattice constants lay from 0.1% below to 0.8% above the interpolated ones, so an alloy's strains can be out by that much. Two B cations in equal amounts are in rock-salt order, whose gap may be far from a random alloy's. The layers share an AO plane at one interface and a BO₂ plane at the other, and the barriers are the mean of the two. Those planes leave no charge even where the cations' valences differ, so any electron gas is left out.", "definitions": "The barrier for electrons is the second layer's conduction edge less the first's, and that for holes is the first's valence edge less the second's. Of the four methods, the last is the result, and the only one that the check against measurements speaks of. The substrate only sets the lattice in the plane. Strain is positive under tension, against a lattice that in an alloy is interpolated linearly between calculated ones.", "barriers_from_the_first_layer_into_the_second_eV": {"r²SCAN": {"electrons": 0.418, "holes": -0.709}, "HSE06": {"electrons": 0.645, "holes": -1.016}, "dielectric-dependent hybrid": {"electrons": 0.427, "holes": -1.122}, "that hybrid with spin–orbit coupling": {"electrons": 0.416, "holes": -1.116}}, "calculated_alignment": "staggered (type II)", "layers": [{"material": "K₀.₅Na₀.₅NbO₃", "is_an_ordered_model_of_an_alloy": true, "strains_along_the_cell_vectors_in_the_plane_percent": [-0.86, -0.86], "principal_strains_in_the_plane_percent": [-0.86, -0.86], "strain_along_the_growth_percent": 1.18, "mean_bonds_A": {"Nb–O": 1.977}, "mean_B_O_B_angles_degrees": {"in the plane": 167.0, "across the plane": 170.6}, "electronic_permittivity_r2scan": 5.58, "share_of_exact_exchange": 0.179, "orbitals_of_the_edges_r2scan": {"valence": {"O 2p": 0.998}, "conduction": {"O 2p": 0.012, "Nb 4d": 0.988}}, "gap_eV": {"r²SCAN": 2.1, "HSE06": 2.992, "dielectric-dependent hybrid": 3.136, "that hybrid with spin–orbit coupling": 3.11}, "structure_before_relaxing_A": {"symbols": ["O", "O", "O", "O", "O", "O", "O", "O", "O", "O", "O", "O", "Nb", "Nb", "Nb", "Nb", "K", "Na", "K", "Na"], "cell": [[5.524, 0.0, 0.0], [0.0, 5.524, 0.0], [0.0, 0.0, 7.921012]], "positions": [[1.2429, 1.5191, -0.198025], [4.0049, 1.2429, 0.198025], [1.5191, 4.2811, -0.198025], [4.2811, 4.0049, 0.198025], [0.2762, 0.0, 1.980253], [2.4858, 2.762, 1.980253], [1.2429, 1.5191, 4.158531], [4.0049, 1.2429, 3.762481], [1.5191, 4.2811, 4.158531], [4.2811, 4.0049, 3.762481], [-0.2762, 0.0, 5.940759], [3.0382, 2.762, 5.940759], [0.0, 0.0, 0.0], [2.762, 2.762, 0.0], [0.0, 0.0, 3.960506], [2.762, 2.762, 3.960506], [2.762, 0.0, 1.980253], [0.0, 2.762, 1.980253], [2.762, 0.0, 5.940759], [0.0, 2.762, 5.940759]]}, "structure_after_relaxing_A": {"symbols": ["O", "O", "O", "O", "O", "O", "O", "O", "O", "O", "O", "O", "Nb", "Nb", "Nb", "Nb", "K", "Na", "K", "Na"], "cell": [[5.524, 0.0, 0.0], [0.0, 5.524, 0.0], [0.0, 0.0, 7.97265]], "positions": [[1.229805, 1.532204, 7.80668], [4.019545, 1.257554, 0.00034], [1.504455, 4.266446, 7.972309], [4.294195, 3.991796, 0.165969], [0.086531, 0.139496, 1.993162], [2.622087, 2.675899, 1.993162], [1.229805, 1.532204, 4.152294], [4.019545, 1.257554, 3.985984], [1.504455, 4.266446, 3.986665], [4.294195, 3.991796, 3.820356], [5.437469, -0.139496, 5.979487], [2.901913, 2.848101, 5.979487], [-0.0, 0.0, 0.0], [2.762, 2.762, 0.0], [-0.0, 0.0, 3.986325], [2.762, 2.762, 3.986325], [2.787848, -0.02588, 1.993162], [0.032232, 2.729643, 1.993162], [2.736152, 0.02588, 5.979487], [-0.032232, 2.794357, 5.979487]]}}, {"material": "PbTiO₃", "is_an_ordered_model_of_an_alloy": false, "strains_along_the_cell_vectors_in_the_plane_percent": [-0.72, -0.72], "principal_strains_in_the_plane_percent": [-0.72, -0.72], "strain_along_the_growth_percent": 0.75, "mean_bonds_A": {"Ti–O": 1.966}, "mean_B_O_B_angles_degrees": {"in the plane": 171.3, "across the plane": 179.8}, "electronic_permittivity_r2scan": 7.59, "share_of_exact_exchange": 0.132, "orbitals_of_the_edges_r2scan": {"valence": {"O 2p": 0.729, "Pb 6s": 0.269}, "conduction": {"Ti 3d": 0.999}}, "gap_eV": {"r²SCAN": 1.809, "HSE06": 2.621, "dielectric-dependent hybrid": 2.442, "that hybrid with spin–orbit coupling": 2.41}, "structure_before_relaxing_A": {"symbols": ["O", "O", "O", "O", "O", "O", "O", "O", "O", "O", "O", "O", "Ti", "Ti", "Ti", "Ti", "Pb", "Pb", "Pb", "Pb"], "cell": [[5.524, 0.0, 0.0], [0.0, 5.524, 0.0], [0.0, 0.0, 7.903139]], "positions": [[1.2429, 1.5191, -0.197571], [4.0049, 1.2429, 0.197571], [1.5191, 4.2811, -0.197571], [4.2811, 4.0049, 0.197571], [0.276211, 0.0, 1.975785], [2.485789, 2.762, 1.975785], [1.5191, 1.2429, 4.14914], [4.2811, 1.5191, 3.753999], [1.2429, 4.0049, 4.14914], [4.0049, 4.2811, 3.753999], [-0.276211, 0.0, 5.927354], [3.038211, 2.762, 5.927354], [0.0, 0.0, 0.0], [2.762, 2.762, 0.0], [0.0, 0.0, 3.951569], [2.762, 2.762, 3.951569], [2.762, 0.0, 1.975785], [0.0, 2.762, 1.975785], [2.762, 0.0, 5.927354], [0.0, 2.762, 5.927354]]}, "structure_after_relaxing_A": {"symbols": ["O", "O", "O", "O", "O", "O", "O", "O", "O", "O", "O", "O", "Ti", "Ti", "Ti", "Ti", "Pb", "Pb", "Pb", "Pb"], "cell": [[5.524, 0.0, 0.0], [0.0, 5.524, 0.0], [0.0, -0.000672, 7.927784]], "positions": [[1.275947, 1.485381, 7.925175], [4.037947, 1.275946, 0.002609], [1.486053, 4.247381, 7.925175], [4.248053, 4.037946, 0.002609], [0.004009, -0.000168, 1.981946], [2.757991, 2.761832, 1.981946], [1.486053, 1.27561, 3.966501], [4.248053, 1.485717, 3.961283], [1.275947, 4.03761, 3.966501], [4.037947, 4.247717, 3.961283], [5.519991, -0.000504, 5.945838], [2.766009, 2.761496, 5.945838], [-0.0, -0.0, -0.0], [2.762, 2.762, -0.0], [0.0, -0.000336, 3.963892], [2.762, 2.761664, 3.963892], [2.761705, -0.000168, 1.981946], [0.000295, 2.761832, 1.981946], [2.762295, -0.000504, 5.945838], [-0.000295, 2.761496, 5.945838]]}}], "superlattice": {"thicknesses_A": {"K₀.₅Na₀.₅NbO₃": 21.9, "PbTiO₃": 25.8}, "atoms_held": [1, 3, 6, 8, 11, 14, 17, 20, 23, 26, 29, 31, 34, 36, 39, 42, 45, 48, 51, 53, 56, 59, 63, 66, 70, 73, 76, 79, 82, 85, 89, 92, 95, 98, 102, 105, 108, 111, 115, 118], "structure_before_relaxing_A": {"symbols": ["O", "O", "O", "O", "O", "O", "O", "O", "O", "O", "O", "O", "O", "O", "O", "O", "O", "O", "O", "O", "O", "O", "O", "O", "O", "O", "O", "O", "O", "O", "O", "O", "O", "Nb", "Nb", "Nb", "Nb", "Nb", "Nb", "Nb", "Nb", "Nb", "Nb", "Nb", "K", "K", "K", "Na", "Na", "Na", "K", "K", "Na", "Na", "Na", "O", "O", "O", "O", "O", "O", "O", "O", "O", "O", "O", "O", "O", "O", "O", "O", "O", "O", "O", "O", "O", "O", "O", "O", "O", "O", "O", "O", "O", "O", "O", "O", "O", "O", "O", "O", "O", "O", "O", "Ti", "Ti", "Ti", "Ti", "Ti", "Ti", "Ti", "Ti", "Ti", "Ti", "Ti", "Ti", "Ti", "Pb", "Pb", "Pb", "Pb", "Pb", "Pb", "Pb", "Pb", "Pb", "Pb", "Pb", "Pb", "Pb"], "cell": [[5.524, 0.0, 0.0], [0.0, 5.524, 0.0], [0.0, -0.002184, 47.690086]], "positions": [[1.229805, 1.53002, 47.524116], [1.229805, 1.532204, 7.80668], [1.229805, 1.532204, 15.77933], [4.019545, 1.257554, 7.97299], [4.019545, 1.257554, 15.94564], [1.504455, 4.264262, 47.689745], [1.504455, 4.266446, 7.972309], [1.504455, 4.266446, 15.944959], [4.294195, 3.991796, 8.138619], [4.294195, 3.991796, 16.111269], [0.086531, 0.139496, 1.993162], [0.086531, 0.139496, 9.965812], [0.086531, 0.139496, 17.938462], [2.622087, 2.675899, 1.993162], [2.622087, 2.675899, 9.965812], [2.622087, 2.675899, 17.938462], [1.229805, 1.532204, 4.152294], [1.229805, 1.532204, 12.124944], [1.229805, 1.532204, 20.097594], [4.019545, 1.257554, 3.985984], [4.019545, 1.257554, 11.958634], [4.019545, 1.257554, 19.931284], [1.504455, 4.266446, 3.986665], [1.504455, 4.266446, 11.959315], [1.504455, 4.266446, 19.931965], [4.294195, 3.991796, 3.820356], [4.294195, 3.991796, 11.793006], [4.294195, 3.991796, 19.765656], [5.437469, 5.384504, 5.979487], [5.437469, 5.384504, 13.952137], [2.901913, 2.848101, 5.979487], [2.901913, 2.848101, 13.952137], [2.901913, 2.848101, 21.924787], [0.0, 0.0, 0.0], [0.0, 0.0, 7.97265], [0.0, 0.0, 15.9453], [2.762, 2.762, 7.97265], [2.762, 2.762, 15.9453], [0.0, 0.0, 3.986325], [0.0, 0.0, 11.958975], [0.0, 0.0, 19.931625], [2.762, 2.762, 3.986325], [2.762, 2.762, 11.958975], [2.762, 2.762, 19.931625], [2.787848, 5.49812, 1.993162], [2.787848, 5.49812, 9.965812], [2.787848, 5.49812, 17.938462], [0.032232, 2.729643, 1.993162], [0.032232, 2.729643, 9.965812], [0.032232, 2.729643, 17.938462], [2.736152, 0.02588, 5.979487], [2.736152, 0.02588, 13.952137], [5.491768, 2.794357, 5.979487], [5.491768, 2.794357, 13.952137], [5.491768, 2.794357, 21.924787], [1.275947, 1.485885, 23.904124], [1.275947, 1.485213, 31.831909], [1.275947, 1.484541, 39.759692], [4.037947, 1.275778, 23.909343], [4.037947, 1.275106, 31.837126], [4.037947, 1.274434, 39.76491], [4.037947, 1.275946, 0.002609], [1.486053, 4.247885, 23.904124], [1.486053, 4.247213, 31.831909], [1.486053, 4.246541, 39.759692], [4.248053, 4.037778, 23.909343], [4.248053, 4.037106, 31.837126], [4.248053, 4.036434, 39.76491], [4.248053, 4.037946, 0.002609], [0.004009, -0.000336, 25.88868], [0.004009, -0.001008, 33.816464], [0.004009, -0.00168, 41.744248], [2.757991, 2.761664, 25.88868], [2.757991, 2.760992, 33.816464], [2.757991, 2.76032, 41.744248], [1.486053, 1.275442, 27.873234], [1.486053, 1.27477, 35.801018], [1.486053, 1.274098, 43.728803], [4.248053, 1.485549, 27.868016], [4.248053, 1.484877, 35.7958], [4.248053, 1.484205, 43.723584], [1.275947, 4.037442, 27.873234], [1.275947, 4.03677, 35.801018], [1.275947, 4.036098, 43.728803], [4.037947, 4.247549, 27.868016], [4.037947, 4.246877, 35.7958], [4.037947, 4.246205, 43.723584], [5.519991, 0.0, 21.924788], [5.519991, -0.000672, 29.852572], [5.519991, -0.001344, 37.780356], [5.519991, -0.002016, 45.70814], [2.766009, 2.761328, 29.852572], [2.766009, 2.760656, 37.780356], [2.766009, 2.759984, 45.70814], [0.0, -0.000168, 23.906734], [0.0, -0.00084, 31.834518], [0.0, -0.001512, 39.762302], [2.762, 2.761832, 23.906734], [2.762, 2.76116, 31.834518], [2.762, 2.760488, 39.762302], [2.762, 2.762, 0.0], [0.0, -0.000504, 27.870626], [0.0, -0.001176, 35.79841], [0.0, -0.001848, 43.726194], [2.762, 2.761496, 27.870626], [2.762, 2.760824, 35.79841], [2.762, 2.760152, 43.726194], [2.761705, -0.000336, 25.88868], [2.761705, -0.001008, 33.816464], [2.761705, -0.00168, 41.744248], [0.000295, 2.761664, 25.88868], [0.000295, 2.760992, 33.816464], [0.000295, 2.76032, 41.744248], [2.762295, 0.0, 21.924788], [2.762295, -0.000672, 29.852572], [2.762295, -0.001344, 37.780356], [2.762295, -0.002016, 45.70814], [5.523705, 2.761328, 29.852572], [5.523705, 2.760656, 37.780356], [5.523705, 2.759984, 45.70814]]}, "structure_after_relaxing_A": {"symbols": ["O", "O", "O", "O", "O", "O", "O", "O", "O", "O", "O", "O", "O", "O", "O", "O", "O", "O", "O", "O", "O", "O", "O", "O", "O", "O", "O", "O", "O", "O", "O", "O", "O", "Nb", "Nb", "Nb", "Nb", "Nb", "Nb", "Nb", "Nb", "Nb", "Nb", "Nb", "K", "K", "K", "Na", "Na", "Na", "K", "K", "Na", "Na", "Na", "O", "O", "O", "O", "O", "O", "O", "O", "O", "O", "O", "O", "O", "O", "O", "O", "O", "O", "O", "O", "O", "O", "O", "O", "O", "O", "O", "O", "O", "O", "O", "O", "O", "O", "O", "O", "O", "O", "O", "Ti", "Ti", "Ti", "Ti", "Ti", "Ti", "Ti", "Ti", "Ti", "Ti", "Ti", "Ti", "Ti", "Pb", "Pb", "Pb", "Pb", "Pb", "Pb", "Pb", "Pb", "Pb", "Pb", "Pb", "Pb", "Pb"], "cell": [[5.524, 0.0, 0.0], [0.0, 5.524, 0.0], [0.0, -0.002184, 47.690086]], "positions": [[1.403583, 1.420849, 47.613688], [1.229805, 1.532204, 7.80668], [1.206998, 1.576382, 15.767149], [4.019545, 1.257554, 7.97299], [4.029766, 1.289801, 15.957333], [1.403236, 4.16649, 47.657193], [1.504455, 4.266446, 7.972309], [1.536946, 4.315027, 15.93452], [4.294195, 3.991796, 8.138619], [4.299222, 4.01139, 16.110186], [0.064712, 0.082197, 2.011023], [0.086531, 0.139496, 9.965812], [0.099848, 0.165058, 17.93542], [2.664864, 2.71112, 2.002756], [2.622087, 2.675899, 9.965812], [2.612166, 2.704813, 17.936421], [1.217714, 1.519334, 4.13356], [1.229805, 1.532204, 12.124944], [1.14904, 1.638702, 20.066293], [3.981497, 1.190556, 3.983925], [4.019545, 1.257554, 11.958634], [3.960147, 1.228072, 19.930224], [1.525266, 4.260346, 3.999833], [1.504455, 4.266446, 11.959315], [1.613829, 4.395613, 19.965951], [4.351642, 3.924311, 3.854333], [4.294195, 3.991796, 11.793006], [4.356672, 3.963295, 19.7473], [5.437104, 5.370788, 5.98445], [5.437469, 5.384504, 13.952137], [2.897798, 2.834065, 5.983933], [2.901913, 2.848101, 13.952137], [2.882118, 2.90917, 21.901272], [5.512142, 5.454939, 0.077105], [0.0, -0.0, 7.97265], [5.52257, 5.444312, 15.954886], [2.762, 2.762, 7.97265], [2.729667, 2.691867, 15.939144], [5.511707, 0.074315, 4.028837], [0.0, 0.0, 11.958975], [0.002873, 5.421123, 19.929197], [2.78553, 2.842498, 3.967484], [2.762, 2.762, 11.958975], [2.717033, 2.662515, 19.936236], [2.764885, 5.514913, 1.964098], [2.787848, 5.49812, 9.965812], [2.805098, 5.462872, 17.919541], [0.027195, 2.723686, 1.97533], [0.032232, 2.729643, 9.965812], [5.492432, 2.613, 17.918326], [2.72847, 0.042594, 5.993045], [2.736152, 0.02588, 13.952137], [5.510984, 2.846755, 5.984038], [5.491768, 2.794357, 13.952137], [5.46064, 2.602523, 22.056707], [1.368537, 1.440996, 23.815521], [1.275947, 1.485213, 31.831909], [1.305561, 1.502953, 39.738319], [4.165061, 1.453001, 23.895261], [4.037947, 1.275106, 31.837126], [4.104337, 1.379173, 39.770467], [4.198063, 1.477371, 0.011459], [1.388666, 4.204999, 23.867734], [1.486053, 4.247213, 31.831909], [1.468079, 4.271527, 39.744636], [4.101485, 4.234522, 23.963028], [4.248053, 4.037106, 31.837126], [4.200428, 4.137411, 39.763132], [4.12721, 4.180854, 0.060309], [0.032425, 0.104984, 25.876013], [0.004009, -0.001008, 33.816464], [0.046561, 0.087091, 41.740253], [2.717463, 2.830867, 25.872777], [2.757991, 2.760992, 33.816464], [2.74595, 2.849908, 41.736477], [1.377376, 1.429522, 27.891651], [1.486053, 1.27477, 35.801018], [1.374274, 1.444762, 43.751129], [4.184331, 1.476054, 27.855654], [4.248053, 1.484877, 35.7958], [4.189345, 1.463772, 43.70507], [1.375346, 4.190225, 27.876848], [1.275947, 4.03677, 35.801018], [1.415699, 4.223942, 43.741929], [4.094506, 4.238911, 27.839171], [4.037947, 4.246877, 35.7958], [4.128775, 4.220197, 43.689296], [5.439546, 5.470836, 21.894787], [5.507283, 0.055837, 29.849713], [5.519991, -0.001344, 37.780356], [5.492849, 0.068675, 45.702513], [2.768597, 2.827156, 29.849796], [2.766009, 2.760656, 37.780356], [2.835768, 2.866077, 45.693569], [-0.000793, 5.422899, 23.895288], [0.0, -0.00084, 31.834518], [5.518413, 5.441105, 39.748382], [2.76495, 2.645065, 23.891869], [2.762, 2.76116, 31.834518], [2.748269, 2.676383, 39.769513], [2.743442, 2.669669, 0.089371], [0.007149, 5.424381, 27.865593], [0.0, -0.001176, 35.79841], [5.50627, 5.423951, 43.701401], [2.76605, 2.654973, 27.866447], [2.762, 2.760824, 35.79841], [2.74904, 2.655781, 43.756155], [2.778389, 5.307497, 25.899977], [2.761705, -0.001008, 33.816464], [2.722441, 5.318271, 41.734999], [0.017941, 2.555212, 25.849164], [0.000295, 2.760992, 33.816464], [5.491925, 2.566091, 41.735111], [2.765572, 5.380507, 22.0995], [2.773342, 5.383335, 29.856286], [2.762295, -0.001344, 37.780356], [2.718233, 5.315112, 45.670043], [0.01316, 2.623164, 29.847037], [5.523705, 2.760656, 37.780356], [5.46352, 2.576417, 45.695747]]}}, "run_times": ["r²SCAN relaxation of a strained layer in the DFT code, 4 runs (20 atoms): 41 to 89 s each on 16 vCPUs (AMD EPYC, Intel Xeon).", "r²SCAN bands and permittivity of a strained layer in the DFT code, 2 runs (20 atoms): 157 to 180 s each on 16 vCPUs (Intel Xeon).", "r²SCAN, HSE06, dielectric-dependent hybrid and spin–orbit levels of a strained layer in the DFT code, 2 runs (20 atoms): 89 to 142 s each on 16 vCPUs (AMD EPYC).", "r²SCAN relaxation of the superlattice (120 atoms): 789 s on 16 vCPUs (Intel Xeon).", "r²SCAN relaxation of the superlattice (120 atoms): 195 s on 16 vCPUs (Intel Xeon)."]}